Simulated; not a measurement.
{"formula": "RbAg(NO3)2", "space_group": "P2_1/c", "property": "spin–orbit splittings at the band edges", "method": {"name": "r²SCAN with spin–orbit coupling", "program": "dft", "known_error": "In our tests on 11 semiconductors with no atom heavier than tellurium, r²SCAN's split-off energies were typically 5% under the measured ones (in Carrier and Wei, arXiv:cond-mat/0403409), while its gaps are usually too narrow, and its spin splittings have had only one test against measurement (Sakano et al., arXiv:1205.3005)."}, "notes": ["The bands, and so the gap, were made self-consistent with spin–orbit coupling, with no atom moved.", "The crystal has an inversion, which with time reversal keeps every level twofold, so no band's spins are split.", "Coordinates of k are in the reciprocal axes of the conventional cell.", "The remaining notes are on the crystal's structure and ground state.", "r²SCAN puts Cu's and Ag's filled d levels too high, so such a compound's gap is typically 0.8 to 1.5 eV too narrow, and can close."], "structure": {"cell": {"a": 8.239, "b": 5.036, "c": 14.102, "beta": 95.58}, "sites": [["Rb", "4e", 0.2358, 0.0475, 0.4385], ["Ag", "4e", 0.3032, 0.5739, 0.2225], ["N", "4e", 0.0639, 0.1318, 0.1687], ["N", "4e", 0.4385, 0.0354, 0.1047], ["O", "4e", 0.0693, 0.519, 0.3516], ["O", "4e", 0.0889, 0.1439, 0.6317], ["O", "4e", 0.1733, 0.0305, 0.225], ["O", "4e", 0.3311, 0.5424, 0.5432], ["O", "4e", 0.4763, 0.225, 0.6124], ["O", "4e", 0.489, 0.132, 0.8382]], "relaxed_in": "r²SCAN", "starting_structure": "a measured one from the Crystallography Open Database"}, "values": {"r²SCAN_gap_without_the_coupling_eV": 2.91, "r²SCAN_gap_with_the_coupling_eV": 2.86, "valence_top_at": "near k = (0.42, 0, −0.33)", "conduction_bottom_at": "zone-boundary point k = (0.5, 0, 0)", "valence_spin_splitting_meV": 0, "valence_spin_splitting_coefficient_α_eV_Å": 0, "conduction_spin_splitting_meV": 0, "conduction_spin_splitting_coefficient_α_eV_Å": 0}, "ground_state": {"method": "r²SCAN", "program": "dft", "energy_above_hull_meV_per_atom": 0, "magnetic_order": "none"}, "notes_on_the_results": {"notes": ["Without the coupling, neither edge is a threefold level that lies clear of the other bands, so no split-off energy is given."]}, "run_times": {"this_property": ["r²SCAN+SOC single point with band energies (40 atoms, 18 k-points, with a search for the band edges over many further k-points): 38 s on 16 vCPUs (AMD EPYC)."]}}